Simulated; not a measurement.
{"fragment": "Ti(CH2)(CH3)", "formula": "TiC2H5", "face": "C54-TiSi₂(131)", "about": "Part of a network of reactions for the thermal atomic layer deposition of TiSi2 on itself. The slab was cut from the crystal at rev-vdW-DF2's lattice (a = 4.805, b = 8.267, c = 8.541 Å), and is 7.5 Å thick, with its lowest 50% of atoms held and Si and Ti outermost. In rev-vdW-DF2 its surface energy is 10% above that of the lowest face that was tried, (111), at chemical potentials midway between those of the film's equilibria with its two neighbouring solids. In rev-vdW-DF2's tests of this slab with Cl, CO and an adatom, a finer k-mesh than the energies' moved an energy of adsorption by up to 0.01 eV (0.8%), a wider cell (where the site was the same) by 0.008 eV (0.5%), and more held layers by 0.01 eV (0.7%), where the percentages are of those energies' mean size. By rev-vdW-DF2's static energies this ending would take up more Si even at the film's Si-poor limit, so a lone fragment here binds to a face that would probably be partly covered. The film is taken to be this form of the crystal, though it may grow in another, or be amorphous.", "method": "Plane-wave PAW DFT. rev-vdW-DF2 made the structures and vibrations, from starts that learned potentials proposed, and r²SCAN+rVV10, optB88-vdW and RPBE are single points on those structures. optB88-vdW is close kin to rev-vdW-DF2, so their agreement shows little, and RPBE has no dispersion, so it binds large fragments too weakly. A star marks what is adsorbed. Each fragment is alone in its cell on a clean face, where a film that grows is crowded and rough. Energies are electronic, with no zero-point energy unless they say so. The slab is Ti24Si48, with its lowest 36 atoms held, in a cell of 1.11 nm² by 25 Å, with a dipole correction. Its k-mesh is 2×2 shifted for structures and 3×3 shifted for energies, which are extrapolated from a Gaussian smearing of 0.2 eV. Each energy had a search for lower electronic states. rev-vdW-DF2's also tested for a magnet, and the other methods have spin only where it found one. Free molecules and solids were relaxed in rev-vdW-DF2 too, in cells and meshes of their own, and each method has one cutoff for them and the slab. Atoms count as bonded within 1.22 times the sum of their covalent radii plus 0.1 Å, and hollows of different stacking aren't told apart. Wavenumbers are with the slab held still, so by the reduced mass the stretch of a bond to one of its atoms is too low, by up to about half where that atom is much the lighter.", "search": "The learned potential PET-MAD relaxed 112 starts, which were made by docking it at random sites. It then tried 64 changes to the lowest. Another learned potential relaxed 144 more starts. DFT relaxed 5 of the proposed structures.", "known_errors": ["Against 9 binding energies of H, O and small molecules on Ru, Rh and Ir, derived from measurements, the mean absolute error was 0.33 eV (29% of the mean size) in rev-vdW-DF2, 0.49 (43%) in r²SCAN+rVV10, 0.33 (29%) in optB88-vdW and 0.29 (25%) in RPBE. In rev-vdW-DF2, all of them were too strong. RPBE's error is mostly that of NH₃ and two alkanes, which it binds too weakly or not at all. In rev-vdW-DF2, 7 differences between them of over 0.2 eV (0.61 on average) were 25% off, and 100% had the right sign. So rev-vdW-DF2 missed our pass mark (0.2 eV and 25%, with differences under 50% off and 85% right in sign). Trends between faces are barely tested. No measured case had a halogen, a precursor or a large ligand, or was on Mo or a compound.", "In all 26 whole reactions that were checked against tabulated enthalpies (of metal halides, carbonyls and RuO₄), all four methods put the way from the gaseous precursor to the film too far uphill, by a mean 1.6 to 1.9 eV a molecule (47% to 57% of the mean size). Their spread doesn't show this error, and how it's shared among the steps is unknown.", "A random 75 early fragments were searched again, about three times as hard and from another seed. In rev-vdW-DF2 that found a state over 0.1 eV lower (3% of a mean formation energy) in 6 of them, by at most 0.8 eV. The larger ones among them had had about 50 to 65 starts on PET-MAD, where later ones have 112."], "first_starts_that_became_something_else_on_PET-MAD": {"Ti(CH2)* + CH3*": 2}, "formation_energy_eV": {"reaction": "Ti(solid) + 2 CH4(g) → Ti(CH2)(CH3)* + 1.5 H2(g)", "rev-vdW-DF2": 0.02, "r²SCAN+rVV10": -0.09, "optB88-vdW": -0.05, "RPBE": 0.79, "range": "0.88 eV, 371% of their mean size (0.11 eV without RPBE)", "signs": "differ, but only by RPBE's"}, "in_rev-vdW-DF2": {"bonded": "Ti to 3 Si and 2 Ti; C to 1 Ti (×2)", "bonds_to_the_slab_Å": {"Ti1–Si(s)": [2.54, 2.57, 2.73], "Ti1–Ti(s)": [2.9, 2.9], "C2–Ti(s)": [2.11], "C5–Ti(s)": [2.3]}, "own_bonds_Å": {"Ti1–C2": 1.99, "C2–H3": 1.11, "C2–H4": 1.11, "Ti1–C5": 2.21, "C5–H6": 1.1, "C5–H7": 1.12, "C5–H8": 1.12}, "bader_charge_e": -0.02, "bader_charges_e": {"Ti1": 1.43, "C2": -0.88, "H3": 0.01, "H4": 0.0, "C5": -0.57, "H6": 0.02, "H7": -0.02, "H8": -0.01}, "work_function_eV": {"clean": 4.38, "with_it": 4.13}, "d_band_centre_of_the_bonded_atoms_when_clean_eV": 0.95, "largest_move_of_a_slab_atom_Å": 0.17, "wavenumbers_cm-1": "117 131 142 180 191 221 249 277 294 410 460 517 545 563 594 1199 1247 1327 1374 2759 2811 2824 2907 2974", "poses_and_their_eV_above_it_on_the_structures_mesh": [["Ti to 3 Si and 2 Ti; C to 1 Ti (×2)", 0.0], ["Ti to 3 Si and 2 Ti; C to 1 Ti (×2)", 0.05], ["Ti to 2 Si and 3 Ti; C to 1 Si and 2 Ti; H to 1 Ti; C to 1 Ti", 0.22], ["Ti to 2 Si and 3 Ti; C to 1 Ti (×2)", 0.31], ["Ti to 3 Si and 2 Ti; C to 1 Si and 1 Ti; C to 1 Ti", 0.35]], "structure_Å": "Ti1 0.00 0.00 1.48; C2 -0.87 -1.68 2.09; H3 -1.77 -2.28 2.34; H4 -0.04 -1.94 2.79; C5 1.92 0.73 2.30; H6 2.40 -0.10 2.85; H7 1.21 1.25 3.00; H8 2.71 1.50 2.15; Si(s) 0.88 -1.04 -0.67; Si(s) -1.86 0.23 -0.50; Si(s) -0.26 2.12 0.06; Ti(s) 2.35 0.94 0.05; Ti(s) -1.26 -2.22 0.09"}, "run_times": ["a search for a fragment's poses with the learned potential PET-MAD (80 atoms): 715 s on 16 vCPUs (Intel Xeon).", "relaxations with a learned potential, and not DFT (80 atoms): 30 s on one shared H100.", "rev-vdW-DF2 relaxation of a slab, 6 runs (72 to 80 atoms): 31 to 360 s each on 16 vCPUs (AMD EPYC, Intel Xeon).", "rev-vdW-DF2 single point on a slab, with a search for lower electronic states, 3 runs (72 to 80 atoms): 14 to 347 s each on 16 vCPUs (AMD EPYC, Intel Xeon).", "r²SCAN+rVV10 single point on a slab, with a search for lower electronic states, 2 runs (72 to 80 atoms): 91 to 104 s each on 16 vCPUs (AMD EPYC).", "optB88-vdW single point on a slab, with a search for lower electronic states, 2 runs (72 to 80 atoms): 31 to 54 s each on 16 vCPUs (AMD EPYC, Intel Xeon).", "RPBE single point on a slab, with a search for lower electronic states, 2 runs (72 to 80 atoms): 32 to 40 s each on 16 vCPUs (AMD EPYC, Intel Xeon).", "rev-vdW-DF2 force constants of an adsorbate by finite differences in the DFT code, 2 runs (80 atoms): 297 to 610 s each on 16 vCPUs (AMD EPYC, Intel Xeon)."]}